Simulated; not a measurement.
{"formula": "ZrTiMoPt", "space_group": "F-43m", "property": "orbital make-up of the electronic states", "method": {"name": "r²SCAN, with Löwdin's projections of the states", "program": "our DFT code", "known_error": "In our tests on 61 crystals, our DFT code and VASP agreed within 0.05 eV on a centre and 1 point on a share nine times in ten, but another choice of orbitals often changes a share by 10 to 60% of itself, and typically moves a centre by 0.1 eV, or by 0.3 for an early metal's d and 0.7 for a metal's p."}, "notes": ["Our DFT code projects the states on free atoms' orbitals, made orthogonal by Löwdin's method, and our own script averages over energy, so counts and shares are approximate.", "A shell's centre is the mean energy of the middle 80% of its filled states, over all its element's atoms, and its marks are the means around their 10% and 90% points. Its count includes its share of the bonds, so a formally empty shell has one too.", "Energies are from the Fermi level, and states are counted down to −12 eV, or −17 for Zr 4d, Ti 3d and Mo 4d. A shell may have gaps between its marks, so its centre is a mean and needn't be a level. Weight in a distant band can pull a mark far out, and the centre too.", "Densities of states are of both spins, and are converged to about 5%, except beside narrow peaks and in dips. Those at the Fermi level are averaged over about 0.1 eV, so beside a steep edge they take in its tail.", "The rest of the states lies in shells that aren't named, such as most elements' outer s, or in no orbital, as between the atoms. Most metals' empty p shells aren't projected on, so their neighbours' counts and shares take in part of that weight.", "These states are calculated without spin–orbit coupling, which would split Pt 5d."], "structure": {"cell": {"a": 6.458}, "sites": [["Zr", "4a", 0, 0, 0], ["Ti", "4b", 0.5, 0.5, 0.5], ["Mo", "4c", 0.25, 0.25, 0.25], ["Pt", "4d", 0.75, 0.75, 0.75]], "relaxed_in": "r²SCAN", "starting_structure": "a calculated one from the Alexandria database"}, "values": {"filled_shells": {"Zr 4d": {"electrons_per_atom": 3.0, "centre_eV": -2.81, "lower_mark_eV": -5.3, "upper_mark_eV": -1.0}, "Ti 3d": {"electrons_per_atom": 2.7, "centre_eV": -2.07, "lower_mark_eV": -4.8, "upper_mark_eV": -0.7}, "Mo 4d": {"electrons_per_atom": 5.6, "centre_eV": -1.76, "lower_mark_eV": -4.4, "upper_mark_eV": -0.9}, "Pt 5d": {"electrons_per_atom": 8.8, "centre_eV": -4.55, "lower_mark_eV": -5.2, "upper_mark_eV": -2.9}}, "states_at_the_fermi_level_per_eV_per_atom": 0.43, "mean_states_per_eV_per_atom_in_ranges_from_the_fermi_level": {"−1.5 to 0 eV": 0.96, "−0.3 to 0 eV": 0.26, "0 to 0.3 eV": 0.59, "0 to 1.5 eV": 0.95}, "shares_at_the_fermi_level_percent": {"Ti 3d": 31, "Pt 5d": 18, "Zr 4d": 17, "Mo 4d": 16, "the rest": 17}, "states_at_the_fermi_level_per_eV_per_atom_of_its_element": {"Zr 4d": 0.3, "Ti 3d": 0.54, "Mo 4d": 0.27, "Pt 5d": 0.32}}, "ground_state": {"method": "r²SCAN", "program": "our DFT code", "energy_above_hull_meV_per_atom": 88, "magnetic_order": "none"}, "notes_on_the_results": {"notes": ["Within 1.5 eV of the Fermi level the density of states, per eV and atom and averaged over about 0.1 eV, is highest (2.33) at the lower end of that range. Within 1.5 eV of the Fermi level it is lowest (0.19) at −0.25 eV."]}, "run_times": {"this_property": ["Our DFT code, r²SCAN single point with density of states (4 atoms, 10×10×10 k-mesh, 18×18×18 k-mesh for the density of states): 19 s on 4 vCPUs (AMD EPYC)."]}}